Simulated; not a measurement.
{"formula": "ZrTiS6", "space_group": "Pm", "property": "orbital make-up of the electronic states", "method": {"name": "r²SCAN+rVV10, with Löwdin's projections of the states", "program": "our DFT code", "known_error": "In our tests on 61 crystals, our DFT code and VASP agreed within 0.05 eV on a centre and 1 point on a share nine times in ten, but another choice of orbitals often changes a share by 10 to 60% of itself, and typically moves a centre by 0.1 eV, or by 0.3 for an early metal's d and 0.7 for a metal's p."}, "notes": ["Our DFT code projects the states on free atoms' orbitals, made orthogonal by Löwdin's method, and our own script averages over energy, so counts and shares are approximate.", "A shell's centre is the mean energy of the middle 80% of its filled states, over all its element's atoms, and its marks are the means around their 10% and 90% points. Its count includes its share of the bonds, so a formally empty shell has one too.", "Energies are from the valence-band top, and states are counted down to −17 eV. A shell may have gaps between its marks, so its centre is a mean and needn't be a level. Weight in a distant band can pull a mark far out, and the centre too.", "The shares of the highest filled and the lowest empty state are means over any states that are degenerate with them. Those within 0.3 eV can differ, since a flatter band nearby can outweigh that state.", "The rest of the states lies in shells that aren't named, such as most elements' outer s, or in no orbital, as between the atoms. Most metals' empty p shells aren't projected on, so their neighbours' counts and shares take in part of that weight."], "caution": "The crystal's structure or ground state is in some doubt; see the notes after the results.", "structure": {"cell": {"a": 5.079, "b": 3.523, "c": 8.921, "beta": 97.37}, "sites": [["Zr", "1a", 0, 0, 0], ["Ti", "1b", 0.4313, 0.5, 0.6927], ["S", "1a", 0.1923, 0, 0.528], ["S", "1a", 0.476, 0, 0.8923], ["S", "1a", 0.5917, 0, 0.5251], ["S", "1b", 0.248, 0.5, 0.1791], ["S", "1b", 0.8409, 0.5, 0.1833], ["S", "1b", 0.9517, 0.5, 0.7878]], "relaxed_in": "r²SCAN+rVV10", "starting_structure": "a calculated one from the Materials Project"}, "values": {"filled_shells": {"Zr 4d": {"electrons_per_atom": 2.8, "centre_eV": null, "lower_mark_eV": null, "upper_mark_eV": -0.8}, "Ti 3d": {"electrons_per_atom": 2.7, "centre_eV": -2.43, "lower_mark_eV": null, "upper_mark_eV": -0.7}, "S 3p": {"electrons_per_atom": 4.4, "centre_eV": -3.08, "lower_mark_eV": -6.0, "upper_mark_eV": -0.9}}, "shares_within_0.3_eV_of_the_valence_band_top_percent": {"S 3p": 78, "Ti 3d": 13, "Zr 4d": 7, "the rest": 2}, "shares_within_0.3_eV_of_the_conduction_band_bottom_percent": {"Ti 3d": 73, "S 3p": 12, "Zr 4d": 8, "the rest": 8}, "shares_of_the_highest_filled_state_percent": {"S 3p": 77, "Ti 3d": 17, "Zr 4d": 5, "the rest": 1}, "shares_of_the_lowest_empty_state_percent": {"Ti 3d": 64, "Zr 4d": 17, "S 3p": 10, "the rest": 9}}, "ground_state": {"method": "r²SCAN+rVV10", "program": "our DFT code", "energy_above_hull_meV_per_atom": 17, "magnetic_order": "none"}, "notes_on_the_results": {"notes": ["Part of Zr 4d lies far down, among the s bands, which pull its lower mark down to −10.8 eV, and can pull its centre too, which comes out at −3.36 eV, so neither is given as a value.", "Part of Ti 3d lies far down, among the s bands, which pull its lower mark down to −7.5 eV, so that isn't given as a value.", "The remaining notes are on the crystal's structure and ground state.", "At its size, the gap in r²SCAN+rVV10 is typically 20 to 40% too narrow, by our tests, and can be under half the real one."]}, "run_times": {"this_property": ["Our DFT code, r²SCAN+rVV10 single point with density of states (8 atoms, 192 k-points, 1,232-point k-mesh for the density of states): 29 s on 16 vCPUs (AMD EPYC)."]}}